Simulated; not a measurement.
{"formula": "Y3Ga5SiO14", "space_group": "P3", "property": "spin–orbit splittings at the band edges", "method": {"name": "r²SCAN with spin–orbit coupling", "program": "dft", "known_error": "In our tests on 11 semiconductors with no atom heavier than tellurium, r²SCAN's split-off energies were typically 5% under the measured ones (in Carrier and Wei, arXiv:cond-mat/0403409), while its gaps are usually too narrow, and its spin splittings have had only one test against measurement (Sakano et al., arXiv:1205.3005)."}, "notes": ["The bands, and so the gap, were made self-consistent with spin–orbit coupling, with no atom moved.", "Coordinates of k are in the reciprocal axes of the conventional cell.", "The remaining notes are on the crystal's structure and ground state.", "The gap in r²SCAN is typically 20 to 30% too narrow, by our tests."], "structure": {"cell": {"a": 7.932, "c": 5.017}, "sites": [["Y", "3d", 0.3152, 0.072, 0], ["Ga", "1a", 0, 0, 0.4573], ["Ga", "1b", "1/3", "2/3", 0.9866], ["Ga", "3d", 0.0937, 0.6643, 0.4845], ["Si", "1c", "2/3", "1/3", 0.5403], ["O", "1a", 0, 0, 0.8141], ["O", "1c", "2/3", "1/3", 0.2181], ["O", "3d", 0.0203, 0.8107, 0.2717], ["O", "3d", 0.1075, 0.5119, 0.2258], ["O", "3d", 0.182, 0.4397, 0.7463], ["O", "3d", 0.4704, 0.3191, 0.6747]], "relaxed_in": "r²SCAN", "starting_structure": "a guess, made by putting other elements into another crystal's structure, and relaxing or resizing it with learned potentials"}, "values": {"r²SCAN_gap_without_the_coupling_eV": 4.4, "r²SCAN_gap_with_the_coupling_eV": 4.4, "valence_top_at": "near k = (0.33, 0, 0)", "conduction_bottom_at": "Γ", "valence_spin_splitting_meV": 1, "valence_spin_splitting_coefficient_α_eV_Å": "under 0.05", "conduction_spin_splitting_meV": 0, "conduction_spin_splitting_coefficient_α_eV_Å": "under 0.05"}, "ground_state": {"method": "r²SCAN", "program": "dft", "energy_above_hull_meV_per_atom": 56, "magnetic_order": "none"}, "notes_on_the_results": {"notes": ["Without the coupling, neither edge is a threefold level that lies clear of the other bands, so no split-off energy is given.", "Spins at the valence edge: the band's two branches lie 1.2 meV apart. The edge lies 0.152 Å⁻¹ from M, where time reversal makes them meet, and under 1 meV higher than the band there. Near M they have no splitting that is linear in k, or one with a coefficient under 0.05 eV Å. The fit gives about 0.012, which is too small to be resolved here.", "Spins at the conduction edge: the band's two branches lie within 1 meV of each other. Near Γ they have no splitting that is linear in k, or one with a coefficient under 0.05 eV Å."]}, "run_times": {"this_property": ["r²SCAN+SOC single point with band energies (23 atoms, 36 k-points, with a search for the band edges over many further k-points): 67 s on 16 vCPUs (AMD EPYC)."]}}